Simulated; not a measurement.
{"formula": "NaPu2F8", "space_group": "P-1", "property": "band gap", "method": {"name": "HSE06, without phonons or spin–orbit coupling", "program": "dft", "known_error": "We have no test on such magnets, and in our tests on four magnetic dioxides of actinides HSE06 missed the measured gap by 0.3 eV on average."}, "notes": ["The least direct gap is taken within one spin.", "HSE06 with spin–orbit coupling isn't set up here for magnets.", "Spin–orbit coupling, which is left out, splits a partly filled f shell, and may change this gap markedly.", "Coordinates of k are in the reciprocal axes of the conventional cell.", "The remaining notes are on the crystal's structure and ground state.", "A partly filled 5f shell has several states in r²SCAN, and a calculation can end in one that is up to 0.1 eV per atom above the lowest, with another gap and another ranking of the magnetic orders. An order of the 5f electrons can distort a crystal far more here than it really does: in our tests it strained a cubic one by 3.5%.", "r²SCAN can give a metal moments that are too large, or that the real one lacks, and can choose the wrong order."], "caution": "The crystal's structure or ground state is in some doubt; see the notes after the results.", "values": {"band_gap_eV": 0.26, "gap_type": "indirect", "valence_top_at": "zone-boundary point k = (0, 0, 0.5)", "conduction_bottom_at": "zone-boundary point k = (−0.5, 0.5, 0.5)", "least_direct_gap_eV": 0.3, "least_direct_gap_at": "zone-boundary point k = (−0.5, 0.5, 0.5)", "band_gap_with_spin_orbit_eV": null}, "structure": {"cell": {"a": 4.085, "b": 6.367, "c": 6.632, "alpha": 105.11, "beta": 107.64, "gamma": 101.55}, "sites": [["Na", "1a", 0, 0, 0], ["Pu", "2i", 0.2708, 0.3225, 0.6772], ["F", "2i", 0.1309, 0.9302, 0.6621], ["F", "2i", 0.2035, 0.5041, 0.3942], ["F", "2i", 0.2267, 0.7992, 0.2285], ["F", "2i", 0.4401, 0.3228, 0.057]], "relaxed_in": "r²SCAN", "starting_structure": "a calculated one from the Alexandria database"}, "ground_state": {"method": "r²SCAN", "program": "dft", "energy_above_hull_meV_per_atom": 0, "band_gap_eV": 0.0, "band_gap_with_spin_orbit_eV": 0.0, "magnetic_order": "ferromagnetic", "kind_of_order_is_decided_in_this_method": false}, "notes_on_the_results": {"notes": ["Both edges belong to the majority spin.", "The remaining notes are on the crystal's structure and ground state.", "The crystal's relaxation began in space group C2/m with 11 atoms in the primitive cell, and didn't keep that symmetry.", "The ground state's moments on plutonium are the spins alone, without the orbital moments that spin–orbit coupling brings. The real moments on plutonium, and their order, may be quite different, or they may vanish.", "The magnetic order is undecided, since an order that lay near or below parallel spins in rougher runs has no final run on this structure.", "The ground state's Fermi level lies about 0.1 eV above a gap of about 1.1 eV, with 1 electron between them for every 11 atoms, and about 0.1 eV below a gap of about 0.4 eV, with 1 hole between them for every 11 atoms. r²SCAN puts the filled 5f levels of plutonium too high and the empty ones too low, which can close a gap, and then makes its magnetic order unreliable. Such salts are usually insulators, so the real crystal may well have a gap."]}, "run_times": {"this_property": ["HSE06 single point with band energies, 3 runs (11 atoms, 112 k-points, spin-polarised): from 5.8 min (bands at 5 k-points) to 8.3 min (bands at 7 k-points) on 16 vCPUs, summing to 21 min.", "PBEsol+U single point, 2 runs (11 atoms, 24 k-points, spin-polarised): 13 to 20 s each on 4 vCPUs (Intel Xeon).", "PBEsol+U search for the lowest filling of the orbitals (11 atoms, 24 k-points, spin-polarised, light settings): 48 s on 4 vCPUs (Intel Xeon).", "Together these used 5.6 vCPU-hours."]}}